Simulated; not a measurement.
{"formula": "Ag5Au4In", "space_group": "C2/m", "property": "Bader charges", "method": {"name": "r²SCAN, with Bader's analysis of the density", "program": "our DFT code", "known_error": "In our tests on over 100 crystals, our DFT code's and VASP's mean charges of an element differed by 0.01 e in the median, and by about 0.3 e at most, in perchlorates, where our DFT code's match a calculation with all the electrons."}, "notes": ["Sites are numbered by element in the order of the structure's list, and are given only where an element's atoms differ by 0.05 e or more.", "A Bader charge is not an oxidation state: in a salt it's usually smaller, and in an alloy it also counts how the atoms share the space.", "Our own script averages the atoms' charges, and gives any maximum of the density on a bond between two like atoms of a non-metal or metalloid to those atoms.", "Electrons between the atoms, as in an electride, count as an atom's unless the density has a maximum there.", "The values leave out spin–orbit coupling."], "structure": {"cell": {"a": 14.989, "b": 4.163, "c": 5.862, "beta": 103.67}, "sites": [["Ag", "2a", 0, 0, 0], ["Ag", "4i", 0.202, 0, 0.0974], ["Ag", "4i", 0.3973, 0, 0.7108], ["Au", "4i", 0.1992, 0, 0.5943], ["Au", "4i", 0.4013, 0, 0.2035], ["In", "2c", 0, 0, 0.5]], "relaxed_in": "r²SCAN", "starting_structure": "a calculated one from the Alexandria database"}, "values": {"mean_charges_e": {"Ag": 0.13, "Au": -0.35, "In": 0.75}, "charges_of_unlike_sites_e": {"Ag1": 0.05, "Ag2": 0.18, "Ag3": 0.12, "Au1": -0.29, "Au2": -0.42}, "mean_basin_volumes_Å3": {"Ag": 16.4, "Au": 19.8, "In": 16.2}}, "ground_state": {"method": "r²SCAN", "program": "our DFT code", "energy_above_hull_meV_per_atom": 13, "magnetic_order": "none"}, "run_times": {"this_property": ["Our DFT code, r²SCAN single point with Bader charges (10 atoms, 576 k-points): 20 s on 16 vCPUs (AMD EPYC)."]}}